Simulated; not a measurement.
{"formula": "Co8Al", "space_group": "I4/mmm", "property": "magnetic ground state among collinear orders", "method": {"name": "r²SCAN", "program": "dft", "known_error": "On metals of V to Ni other than oxides and halides in our tests, it told rightly whether a magnet has a net moment or is an antiferromagnet in 82 of 96, made strong magnets' net moments 14% too large on average, and gave moments to 13 of 22 that have no magnetic order. Its competing phases and elements may have used one too. Put on one zero, their energies agreed within 0.13 meV per atom in nine of ten, but about one magnetic run in fifty ended in another state."}, "notes": ["The moments are spins alone, and a site's is that within a sphere whose radius is about 0.4 of its atom's shortest bond.", "A label such as Co1 counts that element's sites, in the structure's order.", "Moments that are too large can reverse the polarisation's sign, as they do in iron.", "r²SCAN puts the magnetic metals Cr, Fe and Co too low in energy beside many of their compounds, so one that has been made can seem unstable, most of all where that element is among its competing phases.", "In our tests r²SCAN made most magnetic metals' net moments too large, a few by over half. A weak moment can be several times too large, and even a large one may not be real."], "caution": "Some of these results are doubtful; see the notes after them.", "values": {"magnetic_order": "ferromagnetic", "kind_of_order_is_decided_in_this_method": true, "net_moment_μB_per_formula_unit": 13.73, "magnetisation_T": 1.61, "site_moments_μB": {"Co1": 1.83, "Co2": 1.84, "Al": -0.09}, "spin_polarisation_at_fermi_level_percent": -50, "list_of_orders": [{"order": "parallel spins", "energy_meV_per_magnetic_atom": 0}, {"order": "spins opposed in all of the Co2–Co2 pairs at 2.42 Å, none of the Co1–Co1 pairs at 2.43 Å, half of the Co2–Co2 pairs at 2.46 Å and 1/4 of the Co1–Co2 pairs at 2.47 Å", "energy_meV_per_magnetic_atom": 191}, {"order": "spins opposed in none of the Co2–Co2 pairs at 2.42 Å, half of the Co1–Co1 pairs at 2.43 Å, half of the Co2–Co2 pairs at 2.46 Å and none of the Co1–Co2 pairs at 2.47 Å", "energy_meV_per_magnetic_atom": 194}]}, "structure": {"cell": {"a": 7.509, "c": 3.536}, "sites": [["Co", "8h", 0.3285, 0.3285, 0], ["Co", "8i", 0.3389, 0, 0], ["Al", "2a", 0, 0, 0]], "relaxed_in": "r²SCAN", "starting_structure": "a calculated one from the Alexandria database"}, "ground_state": {"method": "r²SCAN", "program": "dft", "energy_above_hull_meV_per_atom": 50}, "notes_on_the_results": {"notes": ["By their coarse meshes of k-points, the list's energies can be several meV off.", "The polarisation is averaged over about 0.1 eV, and is negative since it favours the minority spin.", "This is the lowest state found from 11 collinear starts. The list's distances and energies, per Co, are from rougher runs with fewer k-points, on the structure relaxed from parallel spins. One opposed order ends in a cell of another shape, which differs from this one by a strain of up to 22%, and lies 111 meV per Co above this state. That isn't a coupling of the spins. An order that turns over less often, as with two layers up and two down, lies closer to parallel spins, at +175 meV per Co with the full k-points, but isn't counted as the best other state. The list leaves out further states, from +238 up."]}}